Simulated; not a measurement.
{"material": "amorphous Hf₆₅Mg₃₅ oxide", "family": "amorphous high-κ oxides", "design": {"base": "Hf", "second": "Mg", "second_percent": 35, "third": null, "third_percent": 0, "fourth": null, "fourth_percent": 0, "nitrogen": 0}, "nominal_atomic_percent": {"Hf": 24.53, "Mg": 13.21, "O": 62.26}, "method": "One cell of this glass, which learned potentials quenched from the melt and DFT then relaxed. One cell's values scatter about the glass's. Springs kept the hot anions from pairing. So fast a quench leaves more disorder than a real glass has, and the composition may really crystallise or unmix. VASP then calculated the cells in r²SCAN+rVV10 at one k-point, without spin. A cell counts as relaxed if no force is over 0.15 eV/Å. A learned potential proposes how the ions follow a strain or a field, and directions in which it slides are pinned. That can leave one cell's modulus a fifth too high. The moduli are Voigt's averages, an upper bound. Neighbours are counted within 1.32 times the cation's usual distance to its three nearest anions, and their means are over the cations. The mean bond length averages each kind of bond's median. The formation energy is from the elements' crystals and molecules, whose runs had their own cutoff and k-meshes, with no correction. The electrons' responses are plain r²SCAN's. The spectrum is of independent electrons on a finer mesh, with the empty bands raised by HSE06's shift. Tauc's line is fitted where α is 30,000 to 200,000 per cm, and no gap is given where it ends well below the cells' lowest transitions. The index is at 633 nm, from ε∞ in a finite field, with that spectrum's dispersion.", "check_against_measurements": {"summary": "Against measurements on dense films and bulk glasses of oxides and oxynitrides, this method's mean error, and its root-mean-square error in a change, were: density 1% low and 5% (45 cases); Young's modulus 18% low and 21% (29 cases); index 1% high and 3% (34 cases); dielectric constant κ 3% low and 37% (76 cases); Tauc gap 13% low and 23% (31 cases, and 1 with no value). Over amorphous materials of all sorts, they were 1% high and 2% for 50 bond lengths, and 1% high and 13% for 53 coordination numbers. No formation energy or thermal conductivity was compared.", "properties": {"density": {"bar": "met", "least_change_taken_as_resolved": "12%"}, "Young's modulus": {"bar": "missed, with an error in a change of 21% (23% among films), against a bar of 11% and 64% for predicting no change", "least_change_taken_as_resolved": "26%"}, "refractive index": {"bar": "missed, with an error in a change of 4.1% among films, against a bar of 3.5% and 19% for predicting no change", "least_change_taken_as_resolved": "7%"}, "dielectric constant κ": {"bar": "missed, with an error in a change of 37% (45% among films), against a bar of 15% and 90% for predicting no change", "least_change_taken_as_resolved": "57%"}, "Tauc gap": {"bar": "missed, with an error in a change of 23%, against a bar of 9% and 39% for predicting no change", "least_change_taken_as_resolved": "26%"}, "mean bond length": {"bar": "missed, with an error in a change of 2.7% among films, against a bar of 2% and 22% for predicting no change", "least_change_taken_as_resolved": "4%"}, "mean coordination number": {"bar": "missed, with an error in a change of 13% (15% among films), against a bar of 10% and 69% for predicting no change", "least_change_taken_as_resolved": "17%"}}}, "atoms_in_the_cell": {"Hf": 24, "Mg": 13, "O": 61}, "density_g_per_cm3": 7.64, "youngs_modulus_gpa": 136.036, "mean_coordination": 5.676, "mean_bond_length_angstrom": 2.072, "formation_energy_ev_per_atom": -3.5, "static_dielectric_constant": 15.556, "refractive_index": 1.961, "tauc_gap_ev": 5.584, "bulk_modulus_gpa": 106.193, "shear_modulus_gpa": 52.871, "electronic_dielectric_constant": 3.742, "hse06_gap_between_levels_at_gamma_ev": 5.184, "failures": [], "structure_from_the_learned_potential": {"cubic_cell_side_angstrom": 10.682, "positions_angstrom": {"Hf": [[2.186, 5.428, 3.863], [4.994, 1.309, 7.987], [1.984, 7.299, 1.082], [3.922, 1.705, 4.614], [7.048, 2.402, 5.431], [6.988, 7.639, 9.23], [7.983, 5.606, 5.6], [2.225, 6.153, 7.82], [4.804, 9.437, 1.367], [6.12, 9.487, 6.262], [7.026, 4.325, 0.465], [0.469, 0.128, 5.287], [8.161, 9.882, 3.183], [5.604, 4.864, 7.974], [9.599, 8.153, 7.279], [8.867, 2.454, 2.532], [10.0, 5.102, 8.78], [9.427, 7.525, 0.429], [2.919, 1.105, 0.178], [7.629, 0.188, 0.045], [3.915, 8.513, 9.068], [5.261, 4.672, 3.823], [8.172, 2.359, 8.535], [10.293, 3.173, 5.544]], "Mg": [[2.516, 10.095, 3.193], [3.839, 4.436, 0.654], [5.411, 7.684, 4.034], [0.036, 0.91, 8.317], [0.2, 10.607, 0.675], [2.459, 3.021, 7.685], [10.432, 4.942, 2.013], [1.317, 2.247, 2.781], [5.902, 1.308, 2.367], [7.189, 6.76, 2.206], [0.759, 2.981, 10.447], [10.459, 7.925, 3.984], [2.786, 8.052, 5.63]], "O": [[6.593, 1.173, 9.289], [6.338, 2.879, 7.52], [8.984, 7.063, 9.008], [2.67, 5.551, 1.792], [9.306, 7.215, 5.537], [7.679, 1.161, 3.758], [3.336, 3.632, 3.96], [2.522, 2.975, 0.797], [10.565, 9.917, 7.105], [1.332, 4.468, 8.663], [1.707, 0.513, 1.79], [5.712, 8.923, 10.223], [7.412, 6.426, 0.271], [2.695, 8.12, 7.556], [3.205, 9.632, 10.536], [5.868, 0.78, 5.943], [6.215, 4.339, 5.654], [3.722, 2.046, 6.52], [2.071, 1.06, 4.339], [5.533, 4.635, 1.843], [8.486, 3.66, 4.506], [4.633, 8.501, 5.574], [0.685, 6.618, 2.829], [7.594, 8.809, 7.554], [4.4, 0.129, 3.336], [10.035, 3.044, 9.032], [7.134, 6.133, 7.299], [8.281, 9.005, 10.361], [3.063, 8.507, 2.18], [8.812, 7.958, 2.353], [0.4, 8.588, 0.59], [6.818, 6.157, 4.01], [1.514, 9.149, 4.659], [10.454, 5.742, 0.14], [9.055, 0.724, 9.392], [0.779, 1.925, 6.674], [4.064, 6.207, 4.139], [6.71, 10.244, 1.782], [7.923, 4.29, 9.285], [0.295, 6.745, 7.834], [3.477, 1.934, 9.048], [7.357, 2.288, 1.073], [0.632, 4.098, 4.042], [9.758, 9.748, 4.347], [1.94, 6.23, 5.717], [1.057, 1.019, 9.934], [10.571, 2.973, 1.585], [2.723, 6.897, 9.895], [4.782, 0.846, 0.82], [10.279, 1.69, 4.105], [5.188, 6.904, 8.643], [8.457, 4.509, 1.966], [5.31, 4.359, 9.91], [5.646, 7.867, 2.166], [5.642, 2.604, 3.843], [9.165, 0.415, 1.589], [9.497, 4.646, 6.754], [4.83, 9.991, 7.893], [8.693, 1.933, 6.606], [6.987, 9.023, 4.532], [3.709, 4.752, 7.457]]}}, "structure_relaxed_by_dft": {"cubic_cell_side_angstrom": 10.662, "positions_angstrom": {"Hf": [[2.177, 5.424, 3.845], [4.98, 1.315, 7.963], [1.98, 7.297, 1.073], [3.911, 1.711, 4.593], [7.035, 2.395, 5.415], [6.982, 7.618, 9.22], [7.973, 5.59, 5.594], [2.223, 6.141, 7.819], [4.794, 9.416, 1.371], [6.104, 9.464, 6.271], [7.008, 4.312, 0.456], [0.466, 0.133, 5.278], [8.148, 9.85, 3.169], [5.595, 4.86, 7.947], [9.585, 8.139, 7.275], [8.851, 2.446, 2.525], [9.976, 5.095, 8.768], [9.409, 7.513, 0.432], [2.915, 1.091, 0.175], [7.59, 0.184, 0.038], [3.907, 8.495, 9.048], [5.243, 4.681, 3.823], [8.158, 2.349, 8.516], [10.272, 3.166, 5.524]], "Mg": [[2.504, 10.073, 3.193], [3.835, 4.429, 0.66], [5.414, 7.684, 4.023], [0.032, 0.913, 8.301], [0.187, 10.599, 0.664], [2.455, 3.02, 7.668], [10.411, 4.932, 2.017], [1.331, 2.248, 2.745], [5.905, 1.304, 2.371], [7.184, 6.704, 2.203], [0.768, 2.99, 10.42], [10.436, 7.911, 3.987], [2.788, 8.01, 5.615]], "O": [[6.579, 1.152, 9.244], [6.332, 2.879, 7.506], [8.983, 7.052, 8.998], [2.656, 5.539, 1.777], [9.281, 7.203, 5.537], [7.649, 1.163, 3.746], [3.324, 3.638, 3.946], [2.524, 2.956, 0.833], [10.544, 9.9, 7.097], [1.332, 4.453, 8.671], [1.7, 0.502, 1.784], [5.707, 8.918, 10.193], [7.4, 6.407, 0.264], [2.68, 8.109, 7.542], [3.19, 9.602, 10.533], [5.858, 0.779, 5.934], [6.195, 4.339, 5.654], [3.705, 2.043, 6.495], [2.061, 1.066, 4.325], [5.53, 4.651, 1.84], [8.468, 3.661, 4.501], [4.645, 8.422, 5.612], [0.683, 6.623, 2.816], [7.586, 8.794, 7.543], [4.397, 0.119, 3.329], [10.019, 3.027, 9.003], [7.132, 6.125, 7.298], [8.267, 8.982, 10.342], [3.062, 8.48, 2.199], [8.791, 7.935, 2.359], [0.398, 8.583, 0.593], [6.801, 6.151, 4.014], [1.517, 9.131, 4.665], [10.434, 5.727, 0.144], [9.042, 0.722, 9.391], [0.777, 1.922, 6.654], [4.045, 6.223, 4.117], [6.7, 10.223, 1.781], [7.913, 4.285, 9.263], [0.293, 6.718, 7.805], [3.474, 1.947, 9.035], [7.344, 2.285, 1.048], [0.616, 4.097, 4.01], [9.744, 9.734, 4.336], [1.934, 6.196, 5.713], [1.064, 1.019, 9.903], [10.548, 2.968, 1.568], [2.727, 6.877, 9.874], [4.79, 0.843, 0.813], [10.244, 1.687, 4.094], [5.171, 6.889, 8.624], [8.427, 4.513, 1.975], [5.301, 4.341, 9.886], [5.663, 7.852, 2.149], [5.631, 2.618, 3.827], [9.142, 0.413, 1.595], [9.474, 4.632, 6.743], [4.795, 9.982, 7.872], [8.681, 1.925, 6.588], [6.967, 9.029, 4.531], [3.699, 4.734, 7.434]]}}, "run_times": ["melt and quench on the learned potential PET-MAD-S 1.6 (with VASP's single points, to correct its pressure), 6 runs (98 to 101 atoms): 6,382 to 13,821 s each on 4 vCPUs (AMD EPYC).", "r²SCAN+rVV10 relaxation in VASP, 6 runs (98 to 101 atoms): 310 to 596 s each on 16 vCPUs (AMD EPYC).", "r²SCAN response to a field in VASP, 4 runs (98 to 101 atoms): 1,169 to 1,571 s each on 16 vCPUs (AMD EPYC).", "r²SCAN+rVV10 force constants in VASP, 4 runs (98 to 101 atoms): 582 to 881 s each on 16 vCPUs (AMD EPYC).", "r²SCAN+rVV10 elastic constants in VASP, 6 runs (98 to 101 atoms): 751 to 1,310 s each on 16 vCPUs (AMD EPYC).", "HSE06 levels in VASP, 4 runs (98 to 101 atoms): 106 to 238 s each on 16 vCPUs (AMD EPYC, Intel Xeon).", "r²SCAN optical spectrum in VASP, 4 runs (98 to 101 atoms): 495 to 760 s each on 16 vCPUs (AMD EPYC, Intel Xeon)."]}